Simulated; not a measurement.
{"formula": "MoTe2", "space_group": "P6_3/mmc", "property": "point defect", "of": {"defect": "O on Te's site"}, "method": {"name": "r²SCAN+rVV10 supercell at one k-point, searched from several starting structures in PBEsol, relaxed in VASP, given its energies by single points in our DFT code, corrected for its size, and set against HSE06's band edges, with VASP's changes of energy in a larger supercell of 114 atoms", "program": "VASP 6.6.1 for the supercells' structures, with our DFT code for their energies, our DFT code for the band edges and the permittivity, and pydefect 0.10.1 for the correction", "known_error": "This sort of defect wasn't checked systematically, but donors' levels deeper than 0.1 eV were 0.4 eV from measured ones on average, and anion vacancies' 0.6 eV; formation energies were 0.5 eV off for Schottky and Frenkel pairs, nearly all in halides, and a like calculation of neutral oxygen vacancies was 0.8 eV off; those tests had no larger supercell. All those tests but the oxygen vacancies' had VASP's energies for the supercells, and not our DFT code's. The cells weren't relaxed again in our DFT code, which would usually change the energies only slightly."}, "notes": ["Charges from +2 to −2 were calculated, in a supercell of 54 atoms whose images lie 10.6 Å apart. There, at one mean-value k-point, away from Γ, VASP relaxed 17 defect structures with PBEsol, and then, with r²SCAN+rVV10, the best at each charge that the defect held. A relaxation stops, often at its first step in the second functional, once it is predicted to gain under 4 meV more in the first or 8 meV in the second, and that gain is counted. One that runs out of steps may have up to 50 meV left. The size correction (after Kumagai and Oba) uses a static permittivity of 9 to 20 by axis.", "O₂ is taken as no richer than at 1000 K and 1 bar, and all else is at 0 K.", "The remaining notes are on the crystal's structure and ground state.", "Without spin–orbit coupling, a narrow gap in r²SCAN+rVV10 of a compound of Sb, Te, Hg or Tl can be too wide as well as too narrow."], "caution": "Some of these results are doubtful; see the notes after them.", "values": {"host_band_gap_eV": 1.19, "stable_charges": [0], "transition_levels": [], "formation_energy_with_fermi_level_at_valence_band_top_eV": {"0": 1.17, "-1": 2.52}, "formation_energy_with_fermi_level_in_mid_gap_eV": 1.17, "growth_for_these_energies": {"favours_the_defect": "most", "chemical_potentials_from_elements_at_0_K_eV": {"O": -3.13, "Te": -0.36}, "in_equilibrium_with": ["solid MoO₂ from the Materials Project"]}}, "structure": {"cell": {"a": 3.542, "c": 14.18}, "sites": [["Mo", "2c", "1/3", "2/3", 0.25], ["Te", "4f", "1/3", "2/3", 0.6234]], "relaxed_in": "r²SCAN+rVV10", "starting_structure": "a measured one from the Crystallography Open Database"}, "ground_state": {"method": "r²SCAN+rVV10", "program": "our DFT code", "energy_above_hull_meV_per_atom": 0, "magnetic_order": "none"}, "notes_on_the_results": {"notes": ["Aligned by the mean electrostatic potential, HSE06's valence-band top lies 0.22 eV below r²SCAN+rVV10's, and its conduction-band bottom 0.11 eV above r²SCAN+rVV10's, whose gap is 0.86 eV with the supercell's settings. These values leave out spin–orbit coupling, which narrows the ground state's gap by 0.02 eV. Unless it is said below, a deep level stays put while those edges move, so its depth changes by that edge's shift.", "The formation energies and levels are from single points in our DFT code with r²SCAN+rVV10, at the same k-point, on the structures that VASP relaxed: the perfect cell's and the defect's at charges of +1, 0 and −1. The elements' energies are our DFT code's too, as the chemical potentials are. The structures, the spins, the orbitals that decide which states count and the changes in the larger supercell are VASP's. So are r²SCAN's own gap and band edges above. Any other structure's energy is VASP's, plus the two codes' difference at the nearest of those charges.", "With r²SCAN+rVV10, VASP also relaxed the states that are stable or nearly so in a larger supercell, of 114 atoms whose images lie 15.4 Å apart, and corrected them likewise. That changed their energies by −0.08 eV at 0 and −0.02 eV at −1. The results include those changes, while the structures and any other state's energy are the first cell's. Counting from the valence-band top, the first cell alone gave no level in the gap.", "The defect is neutral at every Fermi level, with no level in the gap. No negative state was found to be stable in the gap (though the crossing (0/−1) lies only 0.16 eV inside the conduction band).", "At a charge of 0, it has 3 Mo at 2.06 Å, where Te had 3 Mo at 2.72 Å, and lies 0.9 Å off the site.", "With the Fermi level at the valence-band top, the formation energy is 5.77 eV at a charge of +1. By these runs that charge is never stable, and in a larger cell the defect may not keep it.", "At a charge of −1, where it isn't stable, the last carriers may be the band's own, which only so small a cell holds near the defect. An electron that might trap itself beside it wasn't sought. Only the nearest neighbours are listed, so longer bonds may be left out."]}, "run_times": {"this_property": ["Our DFT code, r²SCAN single point, 2 runs (6 atoms): 9 s (363 k-points) and 11 s (98 k-points) on 4 vCPUs.", "Our DFT code, r²SCAN single point with band energies, 3 runs (6 atoms): from 5 s (243 k-points, bands at 14 k-points) to 10 s (243 k-points, bands at 91 k-points) on 4 vCPUs, summing to 21 s.", "Our DFT code, HSE06 single point with band energies (6 atoms, 128 k-points, bands at 3 k-points): 39 s on 16 vCPUs (AMD EPYC).", "Our DFT code, HSE06 single point (6 atoms, 128 k-points): 21 s on 16 vCPUs (AMD EPYC).", "Our DFT code, r²SCAN DFPT Γ-point phonons, permittivity and Born charges with their ground state (6 atoms, 243 k-points, 243-point k-mesh for the density and further k-points of its own for the field's response): 24 s on 16 vCPUs (AMD EPYC).", "pydefect, finite-size charge corrections, 19 runs: 2 to 3 s each on 4 vCPUs, summing to 44 s.", "Our DFT code, r²SCAN+rVV10 single point, 4 runs (54 atoms, 1 k-point): from 59 s to 3.2 min (spin-polarised, charged cell) on 4 vCPUs (Intel Xeon), summing to 8.5 min.", "Our DFT code, r²SCAN+rVV10 single point with band energies (6 atoms, 128 k-points, bands at 4 k-points): 12 s on 4 vCPUs (Intel Xeon).", "Its runs, timed or not, include those on the perfect crystal, and any on an element, but not those behind its hull of competing phases."]}}